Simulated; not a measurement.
{"formula": "Cd2PaNpO8", "space_group": "Cmmm", "property": "relaxed structure and formation energy", "method": {"name": "r²SCAN", "program": "dft", "known_error": "On compounds of Pa to Cm in our tests, with or without rVV10, it missed over 50 measured formation enthalpies by 0.07 to 0.08 eV per atom and 147 volumes by 2.2% on average."}, "notes": ["A learned potential took the relaxation's first steps, and DFT finished it. No distortion of lower symmetry was looked for, except any that an order of spins or orbitals brings, so the crystal may be unstable against one.", "The values with spin–orbit coupling rest on a further run, with no atom moved. All the others leave it out. With Pa to Cm we haven't tested the coupling's effect on the formation energy against measurement, and it can differ much between functionals and between programs.", "The hull is built from a list of measured and predicted phases of these elements, in the same method. Most of those were relaxed by a learned potential and then loosely by DFT, which in a few left the potential's cell as it was.", "In our tests the cohesive energies of Th to Cm missed by up to 1 eV per atom.", "A label such as O1 counts that element's sites, in the structure's order.", "The formation energy is relative to hcp Cd, tetragonal Pa, α-Np and O₂ molecules.", "Our list of phases has no other structure of this formula, so none was compared.", "Few compounds of Pa have been made, so a missing competing phase is likelier than usual.", "Protactinium and neptunium have no stable isotopes, so this crystal is radioactive.", "Where empty 5f levels set the gap, that in r²SCAN can be far narrower than a hybrid functional's, and we haven't tested it against measurement.", "With spin–orbit coupling a gap in r²SCAN is usually too narrow, so it needn't be nearer the real one than the gap without."], "structure": {"cell": {"a": 6.897, "b": 7.076, "c": 7.082}, "sites": [["Cd", "4k", 0, 0, 0.2485], ["Pa", "2b", 0.5, 0, 0], ["Np", "2c", 0.5, 0, 0.5], ["O", "4g", 0.2083, 0, 0], ["O", "4h", 0.2219, 0, 0.5], ["O", "8n", 0, 0.3199, 0.2693]], "relaxed_in": "r²SCAN", "before_relaxation": {"source": "a calculated one from the Alexandria database", "space_group": "Cmmm", "cell": {"a": 7.009, "b": 7.239, "c": 7.086}, "sites": [["Cd", "4k", 0, 0, 0.2486], ["Pa", "2b", 0.5, 0, 0], ["Np", "2c", 0.5, 0, 0.5], ["O", "4g", 0.2099, 0, 0], ["O", "4h", 0.2214, 0, 0.5], ["O", "8n", 0, 0.3234, 0.2686]]}}, "values": {"formation_energy_eV_per_atom": -2.539, "energy_above_hull_meV_per_atom": 56, "cohesive_energy_eV_per_atom": 5.51, "band_gap_eV": 0.97, "gap_is_direct": false, "least_direct_gap_eV": 0.99, "density_g_per_cm3": 7.89, "volume_Å3_per_atom": 14.4, "magnetic_order": "none", "formation_energy_with_spin_orbit_eV_per_atom": -2.575, "band_gap_with_spin_orbit_eV": 0.82, "least_direct_gap_with_spin_orbit_eV": 0.82, "dimensions_of_bonding": 3, "is_polar": false, "nearest_neighbours_Å": {"Np–O": 1.92, "Pa–O": 2.01, "Cd–O": 2.27}, "neighbours": {"Cd": "6 O (4 at 2.27 and 2 at 2.35 Å) [CdO₆ octahedron, angles 78 to 100°]", "Pa": "6 O (2 at 2.01 and 4 at 2.29 Å, the nearest two 180° apart)", "Np": "6 O (2 at 1.92 and 4 at 2.07 Å) [NpO₆ octahedron, angles 76 to 104°]", "O1": "1 Pa at 2.01 Å and 2 Cd at 2.27 Å", "O2": "1 Np at 1.92 Å and 2 Cd at 2.35 Å", "O3": "1 Np at 2.07 Å, 1 Cd at 2.27 Å and 1 Pa at 2.29 Å"}, "shortest_distances_of_other_pairs_Å": {"Cd–Cd": 3.52, "Pa–Np": 3.54, "Cd–Pa": 3.87, "Cd–Np": 3.88}, "lowest_mixture_of_other_formulas": [{"formula": "CdNpO4", "space_group": "Cmmm", "share_of_atoms": 0.375, "formation_energy_eV_per_atom": -2.478, "structure_is_by_analogy": true}, {"formula": "CdPa2O6", "space_group": "Immm", "share_of_atoms": 0.375, "formation_energy_eV_per_atom": -3.33, "structure_is_by_analogy": true}, {"formula": "Cd3NpO6", "space_group": "P2_1/c", "share_of_atoms": 0.208, "formation_energy_eV_per_atom": -1.993, "structure_is_by_analogy": true}, {"formula": "O2", "space_group": "C2/m", "share_of_atoms": 0.042, "formation_energy_eV_per_atom": -0.028, "structure_is_from": "the Materials Project"}], "energy_above_that_mixture_meV_per_atom": 56}, "notes_on_the_results": {"notes": ["Through its 6 O, Cd shares edges with 2 Cd, and corners with 4 Pa and 4 Np. Through its 6 O, Pa shares edges with 2 Np, and corners with 8 Cd. Through its 6 O, Np shares edges with 2 Pa, and corners with 8 Cd.", "No moments survive from a start with parallel spins.", "The band gap is indirect, from a point near k = (0, 0.5, 0) to the zone-boundary point k = (0, 1, 0). The least direct gap lies at the zone-boundary point k = (0, 1, 0). Here k is in the reciprocal axes of the conventional cell.", "Spin–orbit coupling changes the gap by at most a third, and on average narrows the direct gaps by under a third of the least one, so the bands are taken not to be inverted by it."]}, "run_times": {"relaxation_and_ground_state": ["The learned potential PET-OMat, first guess at the structure, which DFT may not use (12 atoms): 8 s on 4 vCPUs (AMD EPYC).", "r²SCAN single point, 4 runs (12 atoms): from 13 s (72 k-points) to 49 s (256 k-points) on 4 vCPUs, summing to 2.1 min.", "r²SCAN single point (12 atoms, 72 k-points, spin-polarised): 33 s on 16 vCPUs (AMD EPYC).", "r²SCAN relaxation (12 atoms, 108 k-points, 8 steps): 64 s on 4 vCPUs (AMD EPYC).", "r²SCAN single point with band energies (12 atoms, 144 k-points, bands at 140 k-points): 12 s on 16 vCPUs (AMD EPYC).", "r²SCAN single point with band energies (12 atoms, 144 k-points, bands at 12 k-points): 19 s on 4 vCPUs (AMD EPYC).", "r²SCAN+SOC single point with band energies, 2 runs (12 atoms, 72 k-points): 32 s (bands at 12 k-points) and 2.0 min (with a search for the band edges over many further k-points) on 16 vCPUs (AMD EPYC).", "Together these used 67 vCPU-minutes."]}}